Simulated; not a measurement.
{"formula": "Er5Co2Te2", "space_group": "Cmcm", "property": "Bader charges", "method": {"name": "r²SCAN, with Bader's analysis of the density", "program": "our DFT code", "known_error": "In our tests on ten compounds of lanthanides with 4f in the core, our DFT code's charge on the lanthanide was 0.03 to 0.08 e higher than VASP's, and no other element's differed by more."}, "notes": ["Sites are numbered by element in the order of the structure's list, and are given only where an element's atoms differ by 0.05 e or more.", "A Bader charge is not an oxidation state: in a salt it's usually smaller, and in an alloy it also counts how the atoms share the space.", "Our own script averages the atoms' charges, and gives any maximum of the density on a bond between two like atoms of a non-metal or metalloid to those atoms.", "Electrons between the atoms, as in an electride, count as an atom's unless the density has a maximum there.", "The values leave out spin–orbit coupling.", "The remaining notes are on the crystal's structure and ground state.", "Er is calculated as trivalent, with its 4f electrons held in the core, so their moment and levels are left out. Its PAW file is pslibrary's, regenerated with an added f projector that was set by agreement with VASP.", "r²SCAN can give a metal moments that are too large, or that the real one lacks, and can choose the wrong order."], "caution": "The crystal's structure or ground state is in some doubt; see the notes after the results.", "values": {"mean_charges_e": {"Er": 1.25, "Co": -1.63, "Te": -1.49}, "charges_of_unlike_sites_e": {"Er1": 0.77, "Er2": 1.36, "Er3": 1.38, "Co1": -1.69, "Co2": -1.57}, "mean_basin_volumes_Å3": {"Er": 19.3, "Co": 22.1, "Te": 37.7}}, "structure": {"cell": {"a": 3.887, "b": 15.012, "c": 14.832}, "sites": [["Er", "4c", 0, 0.1055, 0.25], ["Er", "8f", 0, 0.2418, 0.6317], ["Er", "8f", 0, 0.4627, 0.1254], ["Co", "4c", 0, 0.3238, 0.25], ["Co", "4c", 0, 0.9132, 0.25], ["Te", "8f", 0, 0.119, 0.0381]], "relaxed_in": "r²SCAN", "starting_structure": "a calculated one from the Materials Project"}, "ground_state": {"method": "r²SCAN", "program": "our DFT code", "energy_above_hull_meV_per_atom": 0, "magnetic_order_without_4f_moments": "ferrimagnetic", "kind_of_order_is_decided_in_this_method": false}, "notes_on_the_results": {"notes": ["The remaining notes are on the crystal's structure and ground state.", "The magnetic order is undecided, since the lowest states are too close to rank with confidence.", "A further run with spin–orbit coupling ended with markedly other moments than the ground state's, which may or may not be the coupling's doing."]}, "run_times": {"this_property": ["Our DFT code, r²SCAN single point with Bader charges (18 atoms, 320 k-points, spin-polarised): 2.6 min on 16 vCPUs (AMD EPYC)."]}}